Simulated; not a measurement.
{"formula": "Sr2MnTe2F2", "space_group": "P-4m2", "property": "surface energy and band edges", "of": {"face": "(2 0 1)", "terminations": ["Sr, with half a plane of F at 0.29 Å and Te at 1.70 Å beneath it as cut", "Mn, with Te at 0.37 Å, Sr at 0.75 Å, half a plane of F at 1.04 Å and Te at 1.70 Å beneath it as cut"]}, "method": {"name": "r²SCAN on a slab, with HSE06 for the band edges that are marked so", "program": "dft", "known_error": "Magnets with a gap are untested, and on ten faces of other crystals ionisation energies were on average 0.8 eV too low in r²SCAN and 0.4 eV off in HSE06, and up to 1.7 and 1.1 too low."}, "notes": ["The slab was started in the crystal's magnetic order, and no other was tried at the face.", "The band edges are the crystal's own, and leave out the face's states in the gap, which either side may hold.", "The moments are sizes, for each element's outermost atoms, however deep those lie. Each is within a sphere whose radius is about 0.4 of its atom's shortest bond, so a change in that bond at the face changes the value by that alone.", "The cut isn't flat, but goes round some atoms.", "The cut breaks 9.6 Sr–Te (3.47 Å), 4.8 Sr–F (2.51 Å) and 2.4 Mn–Te (2.72 Å) bonds per nm², for the two new faces together.", "The slab's two sides differ, so its energy and stress are their means, and any pair of numbers is in the order of the terminations.", "The slab's atoms weren't shaken in DFT, so any distortion that orders the orbitals at the face may have been missed. In our tests with a U on six faces whose ions have a choice of orbitals, shaking lowered two surface energies, by 12 and 23%.", "The slab is bare and stoichiometric. A learned potential (PET-OMat) chose its cut and starting positions, from which r²SCAN relaxed it, with its middle held. A reconstruction may have been missed.", "The values leave out spin–orbit coupling.", "The remaining notes are on the crystal's structure and ground state.", "r²SCAN can choose the wrong magnetic order, or give one to a crystal that really has none."], "caution": "The crystal's structure or ground state is in some doubt; see the notes after the results.", "structure": {"cell": {"a": 4.254, "c": 9.516}, "sites": [["Sr", "2g", 0, 0.5, 0.3603], ["Mn", "1a", 0, 0, 0], ["Te", "2g", 0, 0.5, 0.8216], ["F", "1c", 0.5, 0.5, 0.5], ["F", "1d", 0, 0, 0.5]], "relaxed_in": "r²SCAN", "starting_structure": "a calculated one from the Open Quantum Materials Database", "slab": {"atoms": 112, "thickness_A": 16.6, "surface_cell": {"a": 8.51, "b": 19.96, "gamma": 77.7}}}, "values": {"mean_surface_energy_J_per_m2": 0.66, "ionisation_energy_eV": [2.87, 4.17], "electron_affinity_eV": [0.92, 2.22], "ionisation_energy_hse06_eV": [3.16, 4.41], "electron_affinity_hse06_eV": [0.56, 1.82], "empty_surface_states_below_conduction_bottom_eV": 0.64, "mean_tensile_surface_stress_averaged_over_directions_N_per_m": -0.2, "outer_atoms_move_out_from_slab_middle_A": [{"Sr": -0.42}, {"Mn": -0.65}], "moment_within_spheres_of_topmost_atoms_μB": [{"Mn": 4.32}, {"Mn": 4.33}], "their_moment_within_spheres_in_the_crystal_μB": [{"Mn": 4.31}, {"Mn": 4.31}]}, "ground_state": {"method": "r²SCAN", "program": "dft", "energy_above_hull_meV_per_atom": 5, "magnetic_order": "antiferromagnetic"}, "notes_on_the_results": {"notes": ["The remaining notes are on the crystal's structure and ground state.", "Without a U, the gap in r²SCAN of a compound with moments on an open d shell can be several times too narrow."]}, "run_times": {"this_property": ["The learned potential PET-OMat, first guess at the structure, which DFT may not use (14 atoms): 9 s on 4 vCPUs (AMD EPYC).", "The learned potential PET-OMat, screening and relaxations of candidate slabs, 5 runs (at most 96 atoms): from 41 s (1 face) to 3.0 min (12 faces) on 16 vCPUs (AMD EPYC), summing to 7.0 min.", "r²SCAN single point, 18 runs (spin-polarised): from 45 s (14 atoms, 136 k-points) to 19 min (70 atoms, 27 k-points, cell with vacuum) on 16 vCPUs (Intel Xeon), summing to 87 min.", "r²SCAN single point, 4 runs (spin-polarised): from 27 s (14 atoms, 48 k-points) to 73 s (28 atoms, 4 k-points, cell with vacuum) on 4 vCPUs (Intel Xeon), summing to 2.9 min.", "r²SCAN single point, 2 runs (112 atoms, spin-polarised, cell with vacuum): 15 min (21 k-points) and 24 min (27 k-points) on 32 vCPUs (Intel Xeon).", "r²SCAN relaxation in a fixed cell, 5 runs (spin-polarised, cell with vacuum): from 60 s (28 atoms, 6 k-points, 5 steps) to 14 min (70 atoms, 12 k-points, 5 steps) on 16 vCPUs (Intel Xeon), summing to 28 min.", "r²SCAN relaxation in a fixed cell, 2 runs (112 atoms, spin-polarised, cell with vacuum): 12 min (9 k-points, 8 steps) and 17 min (12 k-points, 6 steps) on 32 vCPUs (Intel Xeon).", "r²SCAN single point with band energies, 2 runs (spin-polarised, cell with vacuum): 3.9 min (42 atoms, 12 k-points, bands at 17 k-points) and 14 min (112 atoms, 8 k-points, bands at 9 k-points) on 16 vCPUs (Intel Xeon).", "r²SCAN single point with band energies (14 atoms, 32 k-points, bands at 1 k-point, spin-polarised): 20 s on 4 vCPUs (Intel Xeon).", "r²SCAN single point with band energies (112 atoms, 27 k-points, bands at 11 k-points, spin-polarised, cell with vacuum): 29 min on 32 vCPUs (Intel Xeon).", "HSE06 single point with band energies (14 atoms, 32 k-points, bands at 3 k-points, spin-polarised): 45 s on 16 vCPUs (AMD EPYC).", "HSE06 single point, 3 runs (spin-polarised, cell with vacuum): from 2.1 min (28 atoms, 4 k-points) to 27 min (70 atoms, 4 k-points) on 16 vCPUs (Intel Xeon), summing to 37 min.", "Together these used 100 vCPU-hours.", "These runs were for 5 cuts of its faces together."]}}